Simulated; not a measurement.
{"material": "HfRh₃ on AlGaAs₂(001)", "family": "metallic compounds on III–V and II–VI semiconductors", "design": {"semiconductor": "AlGaAs2", "face": "(001)", "contact": "HfRh3"}, "name": "HfRh₃ on AlGaAs₂(001)", "semiconductor": "AlGaAs2", "semiconductor_face": "(001)", "contact": "HfRh3", "contact_structure": "relaxed from COD 1537856", "contact_space_group": "Pm-3m", "spin": "none, so any magnetic order is left out", "terminating_element": null, "segregated_element": null, "method": "Periodic cells of alternating semiconductor and contact, each with two interfaces and its own orientation of the contact, which takes the strain. The learned potential PET-MAD chose each cell's endings and arrangement. Our DFT code then relaxed all but the semiconductor's middle in r²SCAN (PAW, 480 eV). A barrier joins r²SCAN's Fermi level to the bulk's HSE06 band edges through the electrostatic potential in that middle, with spin–orbit coupling in the valence edge. It and the interface energy are means of the cell's two interfaces. The interface energy is against the bulk semiconductor and the strained contact, whose strain energy is the learned potential's, at the chemical potentials given, which are in the middle of any range that is left free, and against the pure element for any added atoms. That with no reservoir has each cell at the potentials that favour it least, of those that the two crystals allow with the difference between the two mixed elements held as given. A relaxation has settled once its forces are under 0.12 eV/Å and the next step promises under 0.03 eV, or once they are under 0.35 eV/Å and two steps have gained under 0.03 eV.", "check_against_measurements": {"summary": "This method failed its comparison with measurements on such contacts. Against 47 published barriers of cleanly laid contacts on III–V crystals, nearly all pure metals and two on an antimony-covered face, it was 0.30 eV off (root mean square), and 0.19 eV too low on average. The difference between two contacts on one crystal was 0.22 eV off, which is worse than the 0.17 eV of predicting none, though the difference between two semiconductors under one metal did beat that. These compounds, the ordered alloys and interface energies are unchecked. So these values are this method's, and aren't known to be a real contact's.", "properties": {}}, "notes": ["arsenic's chemical potential is against its layers as r²SCAN relaxed them, which lie much further apart than in grey arsenic", "every interface is clean and at 0 K; the search lets the outer 3 to 4 Å of each crystal mix, which for a reactive metal can take up most or all of the contact, as that may be only 11 Å thick", "the search is short and can miss the lowest arrangement, and the barriers have no image lowering or band bending", "the k-mesh is shifted to leave out the zone's centre, so states at a band's very edge aren't sampled; a negative barrier means that the Fermi level lies in the band, and its size is rough", "VASP supplied the band edges' small steps from the k-mesh to the true extrema, and the spin–orbit shift", "the two mixed elements' chemical potentials differ as the energies of formation of AlAs and GaAs do, or as nearly as the contact allows", "AlGaAs₂ is an ordered crystal, which stands for the alloy with equal parts", "a parent compound's calculated gap is 0.2 to 0.4 eV too narrow, so this crystal's is probably narrower than the real alloy's"], "caution": "Some of these results are doubtful; see the notes after them.", "electron_barrier_eV": 0.8, "hole_barrier_eV": 0.94, "hse06_band_gap_eV": 1.74, "interface_energy_J_per_m2": 0.32, "interface_energy_with_no_reservoir_J_per_m2": 0.86, "values_are": "means over the cells", "cells_without_a_result": 0, "barrier_standard_error_eV": 0.19, "barrier_standard_error_is": "from these cells' scatter", "chemical_potentials_against_the_elements_eV": {"Al": -0.79, "Ga": -0.45, "As": -0.45, "Hf": -1.56, "Rh": -0.52}, "cells": [{"contact_face": "(100)", "contact_strains_percent": [2.5, 2.5], "area_angstrom2": 64.5, "formula": "Al16As36Ga16Hf16Rh40", "electron_barrier_eV": 0.61, "hole_barrier_eV": 1.13, "interface_energy_J_per_m2": 0.15, "k_mesh": [4, 4, 1], "largest_force_eV_per_angstrom": 0.054, "relaxation_settled": true, "thickest_mixed_layer_angstrom": 0.0, "contact_atoms": 56, "contact_atoms_over_3.6_angstrom_from_the_semiconductors": 40, "structure_from_the_learned_potential": {"lattice_angstrom": [[8.029, 0.0, 0.0], [0.0, 8.029, 0.0], [-2.011, 1.996, 37.822]], "species": ["Rh", "Rh", "Rh", "Rh", "Rh", "Rh", "Rh", "Rh", "Hf", "Hf", "Hf", "Hf", "Rh", "Rh", "Rh", "Rh", "As", "As", "As", "As", "Al", "Al", "Al", "Al", "As", "As", "As", "As", "Ga", "Ga", "Ga", "Ga", "As", "As", "As", "As", "Al", "Al", "Al", "Al", "As", "As", "As", "As", "Ga", "Ga", "Ga", "Ga", "As", "As", "As", "As", "Al", "Al", "Al", "Al", "As", "As", "As", "As", "Ga", "Ga", "Ga", "Ga", "As", "As", "As", "As", "Al", "Al", "Al", "Al", "As", "As", "As", "As", "Ga", "Ga", "Ga", "Ga", "As", "As", "As", "As", "Rh", "Rh", "Rh", "Rh", "Hf", "Hf", "Hf", "Hf", "Rh", "Rh", "Rh", "Rh", "Rh", "Rh", "Rh", "Rh", "Hf", "Hf", "Hf", "Hf", "Rh", "Rh", "Rh", "Rh", "Rh", "Rh", "Rh", "Rh", "Rh", "Rh", "Rh", "Rh", "Hf", "Hf", "Hf", "Hf", "Rh", "Rh", "Rh", "Rh"], "cartesian_positions_angstrom": [[0.002, 6.028, -15.078], [4.017, 2.013, -15.077], [0.002, 2.013, -15.077], [4.017, 6.028, -15.077], [6.025, 4.02, -15.069], [2.011, 8.035, -15.069], [2.011, 4.02, -15.068], [6.025, 8.035, -15.068], [6.026, 6.03, -13.326], [2.011, 2.016, -13.326], [6.025, 2.017, -13.326], [2.01, 6.031, -13.326], [4.017, 4.02, -13.101], [0.002, 8.035, -13.101], [0.002, 4.02, -13.101], [4.017, 8.035, -13.1], [6.026, 8.037, -11.412], [2.011, 4.023, -11.412], [2.011, 8.037, -11.412], [6.026, 4.023, -11.412], [2.011, 2.016, -9.914], [6.026, 2.015, -9.914], [6.025, 6.03, -9.914], [2.011, 6.03, -9.914], [4.018, 6.027, -8.523], [0.003, 2.012, -8.523], [4.018, 2.012, -8.524], [0.003, 6.028, -8.524], [4.016, 8.034, -7.084], [4.017, 4.02, -7.085], [0.002, 8.035, -7.084], [8.031, 4.02, -7.085], [6.024, 0.0, -5.673], [6.024, 4.015, -5.673], [2.01, 0.0, -5.673], [2.01, 4.015, -5.673], [6.022, 6.022, -4.256], [6.022, 2.007, -4.256], [2.007, 6.022, -4.256], [2.007, 2.007, -4.256], [0.0, 6.022, -2.844], [0.0, 2.007, -2.844], [4.015, 6.022, -2.844], [4.015, 2.007, -2.844], [0.0, 0.0, -1.422], [0.0, 4.015, -1.422], [4.015, 0.0, -1.422], [4.015, 4.015, -1.422], [6.022, 0.0, 0.0], [6.022, 4.015, 0.0], [2.007, 0.0, 0.0], [2.007, 4.015, 0.0], [6.022, 6.022, 1.411], [6.022, 2.007, 1.411], [2.007, 6.022, 1.411], [2.007, 2.007, 1.411], [0.0, 6.022, 2.822], [0.0, 2.007, 2.822], [4.015, 6.022, 2.822], [4.015, 2.007, 2.822], [0.0, 0.0, 4.245], [0.0, 4.015, 4.245], [4.015, 0.0, 4.245], [4.015, 4.015, 4.245], [6.022, -0.005, 5.68], [6.022, 4.011, 5.679], [2.007, -0.005, 5.68], [2.008, 4.011, 5.68], [6.021, 2.003, 7.079], [2.006, 2.003, 7.079], [2.006, 6.018, 7.08], [6.021, 6.017, 7.08], [8.027, 6.013, 8.509], [4.013, 1.999, 8.508], [8.027, 1.999, 8.508], [4.013, 6.014, 8.509], [4.014, 4.005, 9.91], [8.029, 4.005, 9.91], [4.014, 8.02, 9.91], [8.028, 8.02, 9.91], [6.02, 4.002, 11.42], [2.006, 8.016, 11.42], [2.006, 4.002, 11.42], [6.02, 8.016, 11.42], [6.021, 1.999, 13.089], [2.006, 6.013, 13.09], [6.021, 6.013, 13.09], [2.006, 1.999, 13.089], [8.027, 4.006, 13.316], [8.028, 8.02, 13.316], [4.013, 4.006, 13.316], [4.012, 8.02, 13.316], [2.006, 4.005, 15.058], [6.021, 8.02, 15.058], [2.006, 8.02, 15.059], [6.021, 4.005, 15.059], [4.015, 1.998, 15.067], [8.03, 1.998, 15.067], [8.03, 6.013, 15.068], [4.015, 6.013, 15.067], [8.027, 4.009, 17.01], [8.027, 8.024, 17.01], [4.012, 4.009, 17.01], [4.012, 8.024, 17.01], [2.008, 6.015, 16.991], [2.008, 2.0, 16.991], [6.022, 6.015, 16.991], [6.022, 2.0, 16.991], [2.007, 4.007, 18.909], [2.007, 8.022, 18.909], [6.022, 4.007, 18.909], [6.022, 8.022, 18.91], [8.03, 6.016, 18.902], [8.03, 2.001, 18.902], [4.015, 6.016, 18.902], [4.015, 2.001, 18.902], [8.026, 4.011, 20.801], [8.027, 8.025, 20.801], [4.012, 4.011, 20.801], [4.012, 8.026, 20.801], [2.008, 6.016, 20.824], [2.008, 2.002, 20.824], [6.022, 6.016, 20.824], [6.022, 2.002, 20.824]]}, "structure_relaxed_in_r2scan": {"lattice_angstrom": [[8.029, 0.0, 0.0], [0.0, 8.029, 0.0], [-2.009, 1.997, 37.775]], "species": ["Rh", "Rh", "Rh", "Rh", "Rh", "Rh", "Rh", "Rh", "Hf", "Hf", "Hf", "Hf", "Rh", "Rh", "Rh", "Rh", "As", "As", "As", "As", "Al", "Al", "Al", "Al", "As", "As", "As", "As", "Ga", "Ga", "Ga", "Ga", "As", "As", "As", "As", "Al", "Al", "Al", "Al", "As", "As", "As", "As", "Ga", "Ga", "Ga", "Ga", "As", "As", "As", "As", "Al", "Al", "Al", "Al", "As", "As", "As", "As", "Ga", "Ga", "Ga", "Ga", "As", "As", "As", "As", "Al", "Al", "Al", "Al", "As", "As", "As", "As", "Ga", "Ga", "Ga", "Ga", "As", "As", "As", "As", "Rh", "Rh", "Rh", "Rh", "Hf", "Hf", "Hf", "Hf", "Rh", "Rh", "Rh", "Rh", "Rh", "Rh", "Rh", "Rh", "Hf", "Hf", "Hf", "Hf", "Rh", "Rh", "Rh", "Rh", "Rh", "Rh", "Rh", "Rh", "Rh", "Rh", "Rh", "Rh", "Hf", "Hf", "Hf", "Hf", "Rh", "Rh", "Rh", "Rh"], "cartesian_positions_angstrom": [[0.001, 6.025, -15.052], [4.016, 2.01, -15.052], [0.001, 2.01, -15.052], [4.016, 6.025, -15.052], [6.023, 4.018, -15.048], [2.008, 8.033, -15.048], [2.008, 4.018, -15.048], [6.023, 8.033, -15.048], [6.023, 6.026, -13.328], [2.008, 2.011, -13.328], [6.023, 2.011, -13.328], [2.008, 6.026, -13.328], [4.016, 4.018, -13.062], [0.001, 8.033, -13.062], [0.001, 4.018, -13.062], [4.015, 8.033, -13.062], [6.022, 8.033, -11.403], [2.008, 4.018, -11.403], [2.008, 8.033, -11.403], [6.022, 4.018, -11.403], [2.008, 2.01, -9.937], [6.022, 2.01, -9.937], [6.022, 6.025, -9.937], [2.008, 6.025, -9.937], [4.015, 6.024, -8.527], [0.0, 2.009, -8.526], [4.015, 2.009, -8.527], [0.0, 6.024, -8.527], [4.015, 8.031, -7.102], [4.015, 4.016, -7.102], [0.001, 8.031, -7.102], [8.03, 4.016, -7.102], [6.022, 0.0, -5.675], [6.022, 4.015, -5.675], [2.008, 0.0, -5.675], [2.008, 4.015, -5.675], [6.022, 6.022, -4.256], [6.022, 2.007, -4.256], [2.007, 6.022, -4.256], [2.007, 2.007, -4.256], [0.0, 6.022, -2.844], [0.0, 2.007, -2.844], [4.015, 6.022, -2.844], [4.015, 2.007, -2.844], [0.0, 0.0, -1.422], [0.0, 4.015, -1.422], [4.015, 0.0, -1.422], [4.015, 4.015, -1.422], [6.022, 0.0, 0.0], [6.022, 4.015, 0.0], [2.007, 0.0, 0.0], [2.007, 4.015, 0.0], [6.022, 6.022, 1.411], [6.022, 2.007, 1.411], [2.007, 6.022, 1.411], [2.007, 2.007, 1.411], [0.0, 6.022, 2.822], [0.0, 2.007, 2.822], [4.015, 6.022, 2.822], [4.015, 2.007, 2.822], [0.0, 0.0, 4.245], [0.0, 4.015, 4.245], [4.015, 0.0, 4.245], [4.015, 4.015, 4.245], [6.022, -0.004, 5.668], [6.022, 4.012, 5.668], [2.007, -0.004, 5.668], [2.007, 4.012, 5.668], [6.022, 2.004, 7.093], [2.007, 2.004, 7.093], [2.007, 6.018, 7.094], [6.022, 6.018, 7.094], [8.029, 6.016, 8.515], [4.014, 2.002, 8.513], [8.029, 2.002, 8.513], [4.014, 6.016, 8.514], [4.014, 4.008, 9.931], [8.029, 4.008, 9.931], [4.014, 8.024, 9.931], [8.029, 8.024, 9.931], [6.022, 4.007, 11.417], [2.007, 8.022, 11.417], [2.007, 4.007, 11.417], [6.022, 8.022, 11.417], [6.022, 1.999, 13.068], [2.007, 6.014, 13.068], [6.022, 6.014, 13.068], [2.007, 1.999, 13.068], [8.029, 4.007, 13.342], [8.029, 8.021, 13.342], [4.014, 4.007, 13.342], [4.014, 8.021, 13.342], [2.007, 4.007, 15.059], [6.022, 8.021, 15.059], [2.007, 8.021, 15.059], [6.022, 4.007, 15.059], [4.014, 1.999, 15.065], [8.029, 1.999, 15.065], [8.029, 6.014, 15.065], [4.014, 6.014, 15.065], [8.029, 4.007, 17.018], [8.029, 8.022, 17.018], [4.014, 4.007, 17.018], [4.014, 8.022, 17.018], [2.007, 6.014, 16.984], [2.007, 1.999, 16.984], [6.022, 6.014, 16.984], [6.022, 1.999, 16.984], [2.007, 4.007, 18.889], [2.007, 8.022, 18.889], [6.022, 4.007, 18.889], [6.022, 8.022, 18.889], [8.029, 6.014, 18.901], [8.029, 2.0, 18.901], [4.015, 6.014, 18.901], [4.015, 2.0, 18.901], [8.029, 4.007, 20.768], [8.029, 8.022, 20.768], [4.014, 4.007, 20.768], [4.014, 8.022, 20.768], [2.007, 6.014, 20.806], [2.007, 2.0, 20.806], [6.022, 6.014, 20.806], [6.022, 2.0, 20.806]]}}, {"contact_face": "(100)", "contact_strains_percent": [2.5, 2.5], "area_angstrom2": 80.6, "formula": "Al20As45Ga21Hf15Rh48", "electron_barrier_eV": 0.99, "hole_barrier_eV": 0.75, "interface_energy_J_per_m2": 0.5, "k_mesh": [4, 4, 1], "largest_force_eV_per_angstrom": 0.075, "relaxation_settled": true, "thickest_mixed_layer_angstrom": 1.2, "contact_atoms": 63, "contact_atoms_over_3.6_angstrom_from_the_semiconductors": 30, "structure_from_the_learned_potential": {"lattice_angstrom": [[4.015, 8.029, 0.0], [-8.029, 4.015, 0.0], [2.558, -0.183, 35.691]], "species": ["Hf", "Hf", "Hf", "Hf", "Rh", "Hf", "Rh", "Rh", "Rh", "Rh", "As", "Rh", "As", "Rh", "As", "Rh", "As", "Rh", "As", "Rh", "Al", "Al", "Al", "Al", "Al", "As", "As", "As", "As", "As", "Ga", "Ga", "Ga", "Ga", "Ga", "As", "As", "As", "As", "As", "Al", "Al", "Al", "Al", "Al", "As", "As", "As", "As", "As", "Ga", "Ga", "Ga", "Ga", "Ga", "As", "As", "As", "As", "As", "Al", "Al", "Al", "Al", "Al", "As", "As", "As", "As", "As", "Ga", "Ga", "Ga", "Ga", "Ga", "As", "As", "As", "As", "As", "Al", "Al", "Al", "Al", "Al", "As", "As", "As", "As", "As", "Ga", "Ga", "Ga", "Ga", "Ga", "As", "Rh", "Rh", "Rh", "As", "As", "As", "As", "Ga", "Rh", "Rh", "Rh", "Rh", "Rh", "Hf", "Rh", "Rh", "Hf", "Rh", "Hf", "Hf", "Hf", "Rh", "Rh", "Rh", "Rh", "Rh", "Rh", "Rh", "Rh", "Rh", "Rh", "Rh", "Rh", "Hf", "Hf", "Hf", "Hf", "Hf", "Rh", "Rh", "Rh", "Rh", "Rh", "Rh", "Rh", "Rh", "Rh", "Rh", "Rh", "Rh", "Rh", "Rh", "Rh"], "cartesian_positions_angstrom": [[-3.824, 7.75, -13.784], [-1.367, 4.696, -13.715], [1.888, 6.869, -13.722], [-0.632, 10.253, -13.69], [-4.17, 5.008, -13.714], [-6.981, 5.442, -13.672], [-3.36, 10.658, -13.644], [1.381, 4.167, -13.641], [-1.77, 1.594, -13.435], [-1.027, 7.53, -13.435], [0.694, 8.438, -11.807], [-4.726, 9.214, -11.712], [-3.352, 4.022, -11.664], [-5.779, 4.006, -11.619], [3.85, 7.761, -11.578], [0.477, 5.954, -11.475], [-2.443, 8.192, -11.422], [-0.989, 3.531, -11.399], [1.504, 3.644, -11.318], [-4.069, 6.315, -11.16], [-1.778, 5.748, -10.346], [-2.131, 1.873, -10.044], [-2.059, 10.254, -9.994], [2.21, 6.285, -9.824], [-6.058, 5.57, -9.77], [0.014, 6.062, -8.625], [-3.899, 6.031, -8.567], [-0.055, 10.037, -8.549], [-0.105, 1.916, -8.512], [-3.931, 10.067, -8.372], [0.009, 4.0, -7.179], [-3.978, 4.0, -7.141], [-0.035, 8.058, -7.126], [-4.014, 7.985, -7.089], [-0.01, 0.017, -6.959], [-5.97, 4.029, -5.656], [1.992, 4.007, -5.695], [1.953, 8.025, -5.648], [-1.981, 4.022, -5.699], [-2.009, 8.02, -5.664], [-2.007, 10.037, -4.256], [-6.022, 6.022, -4.256], [2.007, 6.022, -4.256], [-2.007, 2.007, -4.256], [-2.007, 6.022, -4.256], [0.0, 10.037, -2.844], [-4.015, 6.022, -2.844], [-4.015, 10.037, -2.844], [0.0, 2.007, -2.844], [0.0, 6.022, -2.844], [-4.015, 4.015, -1.422], [-4.015, 8.029, -1.422], [0.0, 0.0, -1.422], [0.0, 4.015, -1.422], [0.0, 8.029, -1.422], [-6.022, 4.015, 0.0], [2.007, 4.015, 0.0], [2.007, 8.029, 0.0], [-2.007, 4.015, 0.0], [-2.007, 8.029, 0.0], [-2.007, 10.037, 1.411], [-6.022, 6.022, 1.411], [2.007, 6.022, 1.411], [-2.007, 2.007, 1.411], [-2.007, 6.022, 1.411], [0.0, 10.037, 2.822], [-4.015, 6.022, 2.822], [-4.015, 10.037, 2.822], [0.0, 2.007, 2.822], [0.0, 6.022, 2.822], [-4.015, 4.015, 4.245], [-4.015, 8.029, 4.245], [0.0, 0.0, 4.245], [0.0, 4.015, 4.245], [0.0, 8.029, 4.245], [-6.026, 4.0, 5.647], [2.012, 4.042, 5.686], [2.008, 8.058, 5.688], [-1.996, 4.013, 5.702], [-2.017, 7.977, 5.665], [-2.059, 9.997, 7.01], [-6.01, 6.011, 7.04], [1.991, 6.07, 7.105], [-1.994, 6.006, 7.138], [-1.951, 2.021, 7.144], [-0.071, 9.959, 8.41], [-4.042, 5.898, 8.498], [-4.002, 10.082, 8.513], [0.106, 1.973, 8.532], [-0.001, 6.014, 8.59], [-4.501, 8.032, 9.712], [0.062, 8.044, 9.981], [0.374, 4.005, 10.008], [-4.465, 3.703, 10.036], [-7.577, 3.988, 10.069], [-1.948, 2.024, 10.966], [-4.298, 5.943, 11.162], [-5.88, 8.289, 11.718], [-5.984, 3.727, 11.989], [-2.159, 5.444, 12.068], [2.303, 6.6, 12.135], [-1.631, 9.434, 12.165], [-6.525, 6.042, 12.275], [-3.544, 7.938, 12.373], [0.583, 8.627, 12.291], [-0.51, 3.388, 12.336], [-0.578, 0.558, 12.332], [-3.336, 3.435, 12.339], [0.034, 5.999, 12.542], [-4.438, 5.2, 14.371], [-0.842, 10.381, 14.348], [-1.681, 4.817, 14.435], [-2.033, 2.015, 14.434], [1.667, 7.237, 14.436], [-1.193, 7.598, 14.479], [-3.586, 10.846, 14.462], [1.161, 4.446, 14.508], [-7.227, 5.635, 14.489], [-4.058, 8.043, 14.662], [-0.428, 3.201, 16.332], [-2.838, 6.385, 16.328], [2.774, 5.674, 16.351], [0.378, 8.85, 16.313], [-6.02, 3.997, 16.273], [-5.666, 6.783, 16.34], [-0.02, 6.026, 16.32], [-2.407, 9.25, 16.338], [-0.82, 0.391, 16.321], [-3.25, 3.617, 16.296], [1.171, 4.4, 18.25], [-1.221, 7.627, 18.221], [-3.626, 10.867, 18.246], [-2.02, 2.006, 18.252], [-4.456, 5.211, 18.24], [0.782, 1.586, 18.269], [-1.618, 4.798, 18.257], [-4.062, 8.035, 18.238], [1.59, 7.251, 18.248], [-4.828, 2.418, 18.246], [-0.411, 3.162, 20.211], [-2.884, 6.425, 20.126], [2.772, 5.656, 20.145], [0.402, 8.838, 20.174], [-6.026, 4.023, 20.181], [-5.688, 6.82, 20.202], [0.002, 6.047, 20.134], [-2.415, 9.215, 20.117], [-0.822, 0.393, 20.207], [-3.239, 3.625, 20.16]]}, "structure_relaxed_in_r2scan": {"lattice_angstrom": [[4.015, 8.029, 0.0], [-8.029, 4.015, 0.0], [2.591, -0.179, 35.67]], "species": ["Hf", "Hf", "Hf", "Hf", "Rh", "Hf", "Rh", "Rh", "Rh", "Rh", "As", "Rh", "As", "Rh", "As", "Rh", "As", "Rh", "As", "Rh", "Al", "Al", "Al", "Al", "Al", "As", "As", "As", "As", "As", "Ga", "Ga", "Ga", "Ga", "Ga", "As", "As", "As", "As", "As", "Al", "Al", "Al", "Al", "Al", "As", "As", "As", "As", "As", "Ga", "Ga", "Ga", "Ga", "Ga", "As", "As", "As", "As", "As", "Al", "Al", "Al", "Al", "Al", "As", "As", "As", "As", "As", "Ga", "Ga", "Ga", "Ga", "Ga", "As", "As", "As", "As", "As", "Al", "Al", "Al", "Al", "Al", "As", "As", "As", "As", "As", "Ga", "Ga", "Ga", "Ga", "Ga", "As", "Rh", "Rh", "Rh", "As", "As", "As", "As", "Ga", "Rh", "Rh", "Rh", "Rh", "Rh", "Hf", "Rh", "Rh", "Hf", "Rh", "Hf", "Hf", "Hf", "Rh", "Rh", "Rh", "Rh", "Rh", "Rh", "Rh", "Rh", "Rh", "Rh", "Rh", "Rh", "Hf", "Hf", "Hf", "Hf", "Hf", "Rh", "Rh", "Rh", "Rh", "Rh", "Rh", "Rh", "Rh", "Rh", "Rh", "Rh", "Rh", "Rh", "Rh", "Rh"], "cartesian_positions_angstrom": [[-3.867, 7.73, -13.764], [-1.41, 4.692, -13.702], [1.861, 6.896, -13.712], [-0.637, 10.246, -13.675], [-4.202, 5.004, -13.683], [-6.999, 5.462, -13.636], [-3.37, 10.646, -13.601], [1.34, 4.222, -13.605], [-1.794, 1.622, -13.384], [-1.036, 7.496, -13.435], [0.649, 8.426, -11.788], [-4.75, 9.2, -11.676], [-3.36, 3.973, -11.67], [-5.786, 3.984, -11.598], [3.826, 7.791, -11.593], [0.434, 5.935, -11.44], [-2.448, 8.235, -11.468], [-0.99, 3.524, -11.37], [1.498, 3.595, -11.326], [-4.065, 6.32, -11.206], [-1.811, 5.723, -10.302], [-2.137, 1.865, -10.058], [-1.999, 10.248, -9.959], [2.206, 6.369, -9.829], [-6.051, 5.563, -9.78], [0.043, 6.065, -8.606], [-3.897, 6.027, -8.573], [-0.017, 10.032, -8.501], [-0.096, 1.944, -8.527], [-3.913, 10.053, -8.397], [0.023, 4.003, -7.172], [-3.965, 4.013, -7.122], [-0.028, 8.043, -7.106], [-4.008, 7.987, -7.097], [-0.016, 0.02, -6.987], [-5.978, 4.029, -5.663], [2.002, 4.007, -5.694], [1.964, 8.02, -5.645], [-1.969, 4.025, -5.69], [-2.012, 8.023, -5.663], [-2.007, 10.037, -4.256], [-6.022, 6.022, -4.256], [2.007, 6.022, -4.256], [-2.007, 2.007, -4.256], [-2.007, 6.022, -4.256], [0.0, 10.037, -2.844], [-4.015, 6.022, -2.844], [-4.015, 10.037, -2.844], [0.0, 2.007, -2.844], [0.0, 6.022, -2.844], [-4.015, 4.015, -1.422], [-4.015, 8.029, -1.422], [0.0, 0.0, -1.422], [0.0, 4.015, -1.422], [0.0, 8.029, -1.422], [-6.022, 4.015, 0.0], [2.007, 4.015, 0.0], [2.007, 8.029, 0.0], [-2.007, 4.015, 0.0], [-2.007, 8.029, 0.0], [-2.007, 10.037, 1.411], [-6.022, 6.022, 1.411], [2.007, 6.022, 1.411], [-2.007, 2.007, 1.411], [-2.007, 6.022, 1.411], [0.0, 10.037, 2.822], [-4.015, 6.022, 2.822], [-4.015, 10.037, 2.822], [0.0, 2.007, 2.822], [0.0, 6.022, 2.822], [-4.015, 4.015, 4.245], [-4.015, 8.029, 4.245], [0.0, 0.0, 4.245], [0.0, 4.015, 4.245], [0.0, 8.029, 4.245], [-6.025, 3.994, 5.636], [2.009, 4.037, 5.672], [2.007, 8.049, 5.676], [-2.0, 4.0, 5.686], [-2.017, 7.985, 5.653], [-2.039, 9.997, 7.02], [-6.026, 6.006, 7.028], [1.997, 6.059, 7.098], [-2.01, 6.002, 7.106], [-1.967, 2.004, 7.133], [-0.057, 9.912, 8.442], [-4.051, 5.887, 8.457], [-3.997, 10.093, 8.508], [0.087, 1.976, 8.52], [-0.018, 5.997, 8.559], [-4.487, 8.019, 9.676], [0.029, 7.965, 10.064], [0.296, 4.009, 10.003], [-4.444, 3.744, 9.983], [-7.612, 3.998, 10.078], [-1.949, 2.035, 11.055], [-4.253, 5.981, 11.139], [-5.917, 8.277, 11.67], [-5.958, 3.791, 11.951], [-2.217, 5.58, 12.255], [2.381, 6.521, 12.258], [-1.67, 9.492, 12.186], [-6.458, 6.059, 12.36], [-3.574, 8.021, 12.346], [0.546, 8.701, 12.352], [-0.474, 3.364, 12.383], [-0.6, 0.532, 12.348], [-3.323, 3.503, 12.323], [0.052, 5.992, 12.453], [-4.443, 5.202, 14.431], [-0.814, 10.429, 14.322], [-1.624, 4.812, 14.445], [-2.024, 2.022, 14.468], [1.623, 7.262, 14.43], [-1.179, 7.609, 14.502], [-3.589, 10.846, 14.5], [1.171, 4.458, 14.531], [-7.259, 5.625, 14.506], [-4.057, 8.053, 14.639], [-0.414, 3.211, 16.358], [-2.841, 6.396, 16.304], [2.787, 5.681, 16.346], [0.368, 8.859, 16.336], [-6.023, 4.01, 16.294], [-5.651, 6.792, 16.336], [-0.018, 6.039, 16.325], [-2.406, 9.278, 16.322], [-0.822, 0.396, 16.339], [-3.245, 3.627, 16.311], [1.189, 4.401, 18.254], [-1.232, 7.637, 18.236], [-3.629, 10.873, 18.262], [-2.02, 2.012, 18.261], [-4.437, 5.216, 18.246], [0.796, 1.587, 18.283], [-1.61, 4.818, 18.262], [-4.049, 8.049, 18.245], [1.575, 7.252, 18.249], [-4.838, 2.422, 18.259], [-0.395, 3.168, 20.206], [-2.881, 6.424, 20.151], [2.768, 5.662, 20.157], [0.405, 8.849, 20.19], [-6.012, 4.034, 20.198], [-5.672, 6.824, 20.219], [0.012, 6.057, 20.141], [-2.423, 9.225, 20.145], [-0.818, 0.403, 20.21], [-3.226, 3.63, 20.174]]}}], "notes_on_the_results": {"notes": ["in cells 1 and 2 the two interfaces together are rich in the semiconductor's anions, as the search could choose among a face's endings and add atoms; a real contact with fewer to draw on could have another barrier", "the search could add or remove atoms at the chemical potentials given, as if from a reservoir, and the interface energy includes what that gained; had the two crystals been their only source, with pure elements left over or the alloy's proportions shifted, the same cells would give 0.86 J/m², or less if those elements reacted in turn", "along (001) this ordered alloy is a stack of pure planes, and the search tried only three of each face's four endings, so which parent compound's layer meets the contact, and a surplus of up to a plane, may come from that limit or from only a slight preference"]}, "run_times": ["structure search with the learned potential PET-MAD, 4 runs (116 to 155 atoms): 503 to 772 s each on 16 vCPUs (AMD EPYC, Intel Xeon).", "r²SCAN relaxation in our DFT code, 2 runs (124 to 149 atoms): 248 to 276 s each on 16 vCPUs (AMD EPYC, Intel Xeon).", "r²SCAN single point in our DFT code (124 atoms): 3,625 s on 16 vCPUs (Intel Xeon).", "r²SCAN single point in our DFT code (149 atoms): 162 s on 60 vCPUs (Intel Xeon)."]}